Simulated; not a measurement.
{"formula": "VCl2", "space_group": "P-3m1", "property": "relaxed structure and ground state", "method": {"name": "HSEsol", "program": "dft", "in_general": "The crystal is relaxed with density functional theory in a plane-wave PAW code, using HSEsol, a hybrid of PBEsol with a quarter of exact exchange at short range, with spin. DFT starts from a learned potential's guess (PET-MAD or PET-OMat) where that lies near the starting structure, and from the starting structure too where the guess goes far. A few collinear magnetic orders are tried wherever a moment survives, and the relaxation keeps the starting symmetry unless such an order lowers it. All this is at 0 K, for perfectly ordered crystals, without zero-point energy, spin–orbit coupling, a Hubbard U or long-range dispersion forces. Here r²SCAN relaxes each crystal first and searches its magnetic orders. HSEsol then relaxes it again on a coarser k-mesh, and its energy is corrected to the usual mesh by the change that r²SCAN shows between the two. In HSE06, where we tested it, that leaves an error of about 2 meV per atom in an insulator, and up to 20 in a metal. Where both functionals give a crystal no moments and a gap of over 0.15 eV, and r²SCAN shows that the coarser mesh displaces its structure, that is corrected in the same way.", "caveats": ["HSEsol keeps HSE06's screening length, which HSE06's authors chose partly by its agreement with 13 solids' measured band gaps, and this crystal may have been among them."]}, "values": {"volume_Å3_per_atom": 22.86, "density_g_per_cm3": 2.95, "formation_energy_eV_per_atom": -1.862, "band_gap_eV": 4.14, "least_direct_gap_eV": 4.15, "magnetic_order": "antiferromagnetic", "net_spin_moment_μB_per_formula_unit": 0.0, "largest_atomic_spin_moment_μB": 2.44}, "structure": {"cell": {"a": 3.539, "c": 6.325}, "sites": [["V", "1a", 0, 0, 0], ["Cl", "2d", "1/3", "2/3", 0.217]], "relaxed_in": "HSEsol", "starting_structure": "a calculated one from the Materials Project", "before_relaxation": {"space_group": "P-3m1", "cell": {"a": 3.639, "c": 6.091}, "sites": [["V", "1a", 0, 0, 0], ["Cl", "2d", "1/3", "2/3", 0.2217]]}}, "measured": ["Measured at an unlisted temperature: a = 3.600 Å and c = 5.830 Å (Acta Chemica Scandinavica 13, 2146, 1959; COD 1528165). The relaxed volume is 4.8% larger. Only the cell is compared, since that entry's coordinates are uncertain."], "notes_on_the_results": {"notes": ["Relaxed VCl₂: space group P-3m1, 3 atoms in the primitive cell, 22.86 Å³ per atom, 2.95 g/cm³", "Neighbours: V has 6 Cl at 2.46 Å [VCl₆ octahedron]. Cl has 3 V at 2.46 Å. The shortest V–V distance is 3.54 Å.", "The strongest bonds, judged by their lengths, form layers, and the shortest contact between those is Cl–Cl at 4.12 Å.", "Formation energy: −1.862 eV per atom, from bcc V (space group Im-3m, ferromagnetic in the lowest state that our search found in HSEsol, unlike the real metal) and Cl₂ molecules.", "Magnetism: antiferromagnetic, with no net moment. Spins are opposed in 2/3 of the V–V pairs at 3.54 Å. The moments within atomic spheres, whose radii are about 0.4 of each atom's shortest bond and so grow with it, are V ±2.44 μB. r²SCAN searched the magnetic orders from nine collinear starts, and its best with opposed spins was then relaxed in HSEsol, as were parallel spins. In HSEsol it lies 44 meV per V below them. In r²SCAN itself, the best order with opposed spins lies 48 meV per V below parallel spins.", "This order strains the crystal by up to 0.8% and shifts atoms by up to 0.04 Å, which is averaged out in the structure above.", "r²SCAN had relaxed the crystal to 22.45 Å³ per atom.", "Band gap (HSEsol): 4.14 eV, indirect. The least direct gap is 4.15 eV. That is in the zone of the magnetic cell, which is 4 times as large as the crystal's primitive cell and folds its bands. On this structure r²SCAN's gap is 2.53 eV, and its least direct gap is 2.54 eV."]}, "run_times": {"this_calculation": ["r²SCAN single point, 14 runs: from 4 s (3 atoms, 192 k-points, spin-polarised) to 20 s (12 atoms, 48 k-points, spin-polarised) on 4 vCPUs (Intel Xeon), summing to 2.0 min.", "r²SCAN single point, 2 runs (12 atoms, spin-polarised): 4 s (48 k-points, light settings) and 8 s (144 k-points) on 16 vCPUs (Intel Xeon).", "r²SCAN relaxation, 3 runs (spin-polarised): from 9 s (3 atoms, 196 k-points, 7 steps) to 27 s (6 atoms, 64 k-points, 8 steps) on 4 vCPUs (Intel Xeon), summing to 46 s.", "r²SCAN relaxation, 3 runs (spin-polarised): from 8 s (12 atoms, 36 k-points, 7 steps) to 13 s (12 atoms, 288 k-points, 2 steps) on 16 vCPUs, summing to 33 s.", "HSEsol single point, 4 runs (spin-polarised): from 16 s (3 atoms, 192 k-points) to 3.7 min (12 atoms, 48 k-points) on 16 vCPUs, summing to 6.5 min.", "PBEsol+U single point, 2 runs (spin-polarised): 7 s (3 atoms, 48 k-points) and 10 s (12 atoms, 8 k-points) on 4 vCPUs (Intel Xeon).", "HSEsol relaxation, 2 runs (spin-polarised, 8 steps): 2.7 min (3 atoms, 192 k-points) and 22 min (12 atoms, 48 k-points) on 16 vCPUs.", "r²SCAN single point with band energies, 3 runs (12 atoms, 144 k-points, spin-polarised): from 9 s (bands at 15 k-points) to 56 s (bands at 78 k-points) on 16 vCPUs, summing to 76 s.", "HSEsol single point with band energies (12 atoms, 30 k-points, bands at 5 k-points, spin-polarised): 2.9 min on 16 vCPUs (Intel Xeon).", "Together these used 9.7 vCPU-hours."]}}